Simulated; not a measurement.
{"formula": "AgZn2GaSe4", "space_group": "I-42m", "property": "point defect", "of": {"defect": "Mg on Ga's site"}, "method": {"name": "r²SCAN supercell at one k-point, searched from several starting structures in PBEsol, corrected for its size, and set against HSE06's band edges", "program": "VASP 6.6.1, with our DFT code for the band edges and the permittivity, and pydefect 0.10.1 for the correction", "known_error": "Twenty-four acceptors' levels were 0.26 eV from measured ones on average, and mostly too deep, and localised holes were up to 0.8 eV too deep; formation energies were 0.5 eV off for Schottky and Frenkel pairs, nearly all in halides, and a like calculation of neutral oxygen vacancies was 0.8 eV off."}, "notes": ["Charges from +1 to −1 were calculated, in a supercell of 48 atoms whose images lie 10.8 Å apart. There, at one mean-value k-point, away from Γ, VASP relaxed nine defect structures with PBEsol, and then, with r²SCAN, the best at each charge that the defect held. A relaxation stops, often at its first step in the second functional, once it is predicted to gain under 4 meV more in the first or 8 meV in the second, and that gain is counted. One that runs out of steps may have up to 50 meV left. The size correction (after Kumagai and Oba) uses a static permittivity of 10.0 to 10.1 by axis.", "Only the nearest neighbours are listed, so longer bonds may be left out.", "The remaining notes are on the crystal's structure and ground state.", "r²SCAN puts Cu's and Ag's filled d levels too high, so such a compound's gap is typically 0.6 to 1.1 eV too narrow, and can close."], "caution": "Some of these results are doubtful; see the notes after them.", "values": {"host_band_gap_eV": 1.84, "stable_charges": [0, -1], "further_charges_may_be_stable": true, "transition_levels": [{"charges": "0/-1", "above_valence_band_eV": 0.13, "below_conduction_band_eV": 1.71}], "formation_energy_with_fermi_level_at_valence_band_top_eV": {"0": 1.14, "-1": 1.27}, "formation_energy_with_fermi_level_in_mid_gap_eV": 0.35, "growth_for_these_energies": {"favours_the_defect": "most", "chemical_potentials_from_elements_at_0_K_eV": {"Mg": -2.91, "Ga": -1.9}, "in_equilibrium_with": ["the phases into which the crystal would decompose, in its place", "solid AgGaSe₂ from the Materials Project", "solid MgSe from the Materials Project", "solid MgSe₂ from the Materials Project", "solid Ag₉GaSe₆ from the Materials Project"]}, "unpaired_electrons": {"0": 1, "-1": 0}}, "structure": {"cell": {"a": 5.823, "c": 11.212}, "sites": [["Ag", "2a", 0, 0, 0], ["Zn", "4d", 0, 0.5, 0.25], ["Ga", "2b", 0, 0, 0.5], ["Se", "8i", 0.2346, 0.2346, 0.3707]], "relaxed_in": "r²SCAN", "starting_structure": "a calculated one from the Materials Project"}, "ground_state": {"method": "r²SCAN", "program": "our DFT code", "energy_above_hull_meV_per_atom": 9, "magnetic_order": "none"}, "notes_on_the_results": {"notes": ["Aligned by the mean electrostatic potential, HSE06's valence-band top lies 0.36 eV below r²SCAN's, and its conduction-band bottom 0.22 eV above r²SCAN's, whose gap is 1.25 eV with the supercell's settings. Unless it is said below, a deep level stays put while those edges move, so its depth changes by that edge's shift.", "At the level (0/−1) the hole is localised on a pair of Se that were 3.98 Å apart, though it is at the point of spreading. Its energy is taken from the orbital that it empties, in the distorted cell with that orbital filled, since r²SCAN would spread it out, and moves with the valence-band top from r²SCAN to HSE06. In our tests holes that spread this far over their neighbours came out 0.2 to 0.3 eV too deep in a cell of the usual size. So this acceptor may really be shallow. It isn't known whether the defect can turn positive, since no starting structure put a second hole into the first one's distortion.", "At a charge of −1, it has 4 Se at 2.51 Å, where Ga had 4 Se at 2.42 Å. At a charge of 0 the defect has the localised hole. It is shared by two Se, which close from 3.98 to 3.47 Å and hold 27% of its orbital each.", "These energies put the crystal 9 meV per atom above its competing phases of other formulas, which is within the functional's error, so it is taken as level with them, which narrows the chemical potentials' range or fixes them.", "These further numbers aren't settled. The distortion that traps the hole costs 0.56 eV, so that its light would peak at 1.14 eV.", "With the Fermi level less than 0.57 eV below the conduction-band bottom its energy is below zero, so it would form until it had pushed the Fermi level back.", "The remaining notes are on the crystal's structure and ground state.", "Learned potentials relaxed some other structures of this formula and put them higher, and DFT didn't calculate them, so one may still be lower."]}, "run_times": {"this_property": ["Our DFT code, r²SCAN single point (8 atoms, 75 k-points): 5 s on 4 vCPUs (Intel Xeon 6975P-C).", "Our DFT code, HSE06 single point (8 atoms, 75 k-points): 35 s on 16 vCPUs (AMD EPYC).", "Our DFT code, r²SCAN single point with band energies (8 atoms, 5×5×5 k-mesh, bands at 4 k-points): 9 s on 4 vCPUs (AMD EPYC).", "Our DFT code, r²SCAN DFPT Γ-point phonons, permittivity and Born charges with their ground state (8 atoms, 147 k-points, 8×8×8 k-mesh for the density and further k-points of its own for the field's response): 74 s on 16 vCPUs (AMD EPYC).", "pydefect, finite-size charge corrections, 11 runs: 2 s each on 4 vCPUs, summing to 22 s.", "Its runs, timed or not, include those on the perfect crystal, and any on an element, but not those behind its hull of competing phases."]}}